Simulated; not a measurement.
{"formula": "MgCu6Ga6", "space_group": "Immm", "property": "electric field gradients and quadrupole couplings", "method": {"name": "r²SCAN", "program": "dft", "known_error": "In our tests on 74 crystals, 83 quadrupole couplings of various elements lay typically 10% from the measured ones, and within 25% four times in five, though small ones can be far off."}, "notes": ["The gradients are for atoms at rest. Vzz is the tensor's principal value of largest size. A coupling is the size of eQVzz/h, for the isotope's tabulated quadrupole moment Q (Stone, IAEA, INDC(NDS)-0833, 2021). A site's number counts its element's sites in the structure's order."], "caution": "Some of these results are doubtful; see the notes after them.", "values": {"sites": {"Mg": {"Vzz_1e21_V_per_m2": 0.26, "asymmetry": 0.75, "isotope": "25Mg", "quadrupole_coupling_size_MHz": 1.24, "highest_NQR_line_MHz": 0.343}, "Cu1": {"Vzz_1e21_V_per_m2": -2.57, "asymmetry": 0.45, "Vzz_axis": "along c", "isotope": "63Cu", "quadrupole_coupling_size_MHz": 13.7, "highest_NQR_line_MHz": 7.06}, "Cu2": {"Vzz_1e21_V_per_m2": -2.66, "asymmetry": 0.39, "Vzz_axis": "at 56° to its shortest bond (to Ga)", "isotope": "63Cu", "quadrupole_coupling_size_MHz": 14.1, "highest_NQR_line_MHz": 7.25}, "Ga1": {"Vzz_1e21_V_per_m2": -5.68, "asymmetry": 0.17, "isotope": "69Ga", "quadrupole_coupling_size_MHz": 23.5, "highest_NQR_line_MHz": 11.8}, "Ga2": {"Vzz_1e21_V_per_m2": -6.72, "asymmetry": 0.82, "isotope": "69Ga", "quadrupole_coupling_size_MHz": 27.8, "highest_NQR_line_MHz": 15.4}, "Ga3": {"Vzz_1e21_V_per_m2": -7.82, "asymmetry": 0.72, "isotope": "69Ga", "quadrupole_coupling_size_MHz": 32.3, "highest_NQR_line_MHz": 17.5}}}, "structure": {"cell": {"a": 5.051, "b": 8.316, "c": 8.705}, "sites": [["Mg", "2a", 0, 0, 0], ["Cu", "4h", 0, 0.2582, 0.5], ["Cu", "8k", 0.25, 0.25, 0.25], ["Ga", "4g", 0, 0.3479, 0], ["Ga", "4i", 0, 0, 0.3425], ["Ga", "4j", 0.5, 0, 0.1786]], "relaxed_in": "r²SCAN", "starting_structure": "a calculated one from the Alexandria database"}, "ground_state": {"method": "r²SCAN", "program": "dft", "energy_above_hull_meV_per_atom": 25, "magnetic_order": "none"}, "notes_on_the_results": {"notes": ["At Cu1, a coarser mesh of k-points changes the gradient by 9%.", "At Cu2, a coarser mesh of k-points changes the gradient by 7%.", "By Löwdin's projections, Cu1's d orbitals hold 9.72 electrons, and dxy + dx²−y² − (dxz + dyz)/2 − dz² is 0.00, with z along the axis of Vzz; Cu2's d orbitals hold 9.72 electrons, and dxy + dx²−y² − (dxz + dyz)/2 − dz² is 0.00, with z along the axis of Vzz. These counts move charge from anions to cations, so they compare only between sites with like neighbours, and to about 0.03 electron. A positive imbalance makes Vzz more positive, but uneven p orbitals, which aren't counted, often outweigh it.", "At Mg, Ga1, Ga2 and Ga3, a coarser mesh of k-points may change the gradient by up to a quarter, or by 0.04 × 10²¹ V/m² where it is small.", "Where the asymmetry is near 1, Vzz's sign and axis say little."]}, "run_times": {"this_property": ["r²SCAN single point with electric field gradients, 2 runs (13 atoms): 13 s (500 k-points) and 25 s (1,215 k-points) on 16 vCPUs (AMD EPYC).", "r²SCAN single point (13 atoms, 500 k-points): 16 s on 16 vCPUs (AMD EPYC).", "Together these used 14 vCPU-minutes."]}}